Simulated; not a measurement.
{"formula": "AgCuF5", "space_group": "Cmcm", "property": "lattice thermal conductivity", "of": {"temperature_K": 300}, "method": {"name": "harmonic phonons by finite displacements in r²SCAN+rVV10", "program": "Our DFT code for the forces and phonopy 4.13 for the interpolation, with our own scripts for the force constants and sums", "known_error": "In our tests of r²SCAN, 11 of 136 crystals with a measured structure had an imaginary mode, and in 7 crystals whose lowest mode was at 20i to 73i cm⁻¹, VASP's lay within 9 cm⁻¹ of it."}, "notes": ["The electrons are smeared by 0.15 eV, which weakens any anomaly that comes from the Fermi surface.", "The k-points can move a metal's low modes far: in our tests a denser mesh raised one by half in one metal, and made a large imaginary one real in another.", "The spectrum is that of this magnetic state, and weak moments that the real metal lacks could hide an instability.", "Wavevectors q are in the reciprocal axes of the conventional cell. After ≡ comes the shortest equivalent one.", "The remaining notes are on the crystal's structure and ground state.", "Without a U, r²SCAN+rVV10 can turn an insulating oxide or halide with moments into a metal.", "r²SCAN+rVV10 can give a metal moments that are too large, or that the real one lacks, and can choose the wrong order."], "values": {"conductivity_W_per_m_K": null}, "structure": {"cell": {"a": 5.617, "b": 10.146, "c": 7.109}, "sites": [["Ag", "4c", 0, 0.366, 0.25], ["Cu", "4a", 0, 0, 0], ["F", "4c", 0, 0.07, 0.25], ["F", "16h", 0.2389, 0.1245, 0.5523]], "relaxed_in": "r²SCAN+rVV10", "starting_structure": "a calculated one from the Alexandria database"}, "ground_state": {"method": "r²SCAN+rVV10", "program": "our DFT code", "energy_above_hull_meV_per_atom": 55, "magnetic_order": "ferrimagnetic"}, "notes_on_the_results": {"notes": ["No conductivity was calculated, since the Boltzmann equation needs every phonon to be real.", "There are imaginary modes at 4 of the 6 wavevectors that were calculated. The lowest calculated mode is 44i cm⁻¹ at the zone-boundary point q = (1, 0, 0) ≡ (0, 1, 0). It has 70% of its kinetic energy on F and 30% on Ag. F moves furthest. So in r²SCAN the crystal would distort at 0 K, but that functional can invent such a mode in a magnetic metal. In our test it gave a stable ferromagnet (hcp Co) a mode of about 250i cm⁻¹ in two codes, where PBEsol has a real one at 266 cm⁻¹.", "The remaining notes are on the crystal's structure and ground state.", "Another structure of this formula, one built by analogy with a form of CuAuF₅, in space group P-1, lies 53 meV per atom below the crystal."]}, "run_times": {"this_property": ["Our DFT code, r²SCAN+rVV10 single point, 94 runs (spin-polarised): from 23 s (14 atoms, 256 k-points) to 5.9 min (28 atoms, 240 k-points) on 16 vCPUs, summing to 3.0 h.", "phonopy, phonon spectrum and thermal properties from given force constants (14 atoms): 2 s on 4 vCPUs (Intel Xeon).", "phonopy, phonon density of states from given force constants (14 atoms): 2 s on 4 vCPUs (Intel Xeon).", "Together these used 48 vCPU-hours."]}}